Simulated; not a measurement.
{"formula": "Ga2TeS2", "space_group": "I4_1md", "property": "point defect", "of": {"defect": "Te on S's site"}, "method": {"name": "HSE06 supercell at one k-point, with the atoms held where r²SCAN+rVV10 left them after a search in PBEsol, and corrected for its size", "program": "VASP 6.6.1, with our DFT code for the band gap and the permittivities, and pydefect 0.10.1 for the correction", "known_error": "This sort of defect wasn't checked systematically, but donors' levels deeper than 0.1 eV were 0.3 eV from measured ones on average, and anion vacancies' 0.5 eV."}, "notes": ["Charges from +2 to −2 were calculated, in a supercell of 50 atoms whose images lie 10.1 Å apart. There, at one mean-value k-point, away from Γ, VASP relaxed 16 defect structures with PBEsol, and then, with r²SCAN+rVV10, the best at each charge that the defect held. A relaxation stops, often at its first step in the second functional, once it is predicted to gain under 4 meV more in the first or 8 meV in the second, and that gain is counted. One that runs out of steps may have up to 50 meV left. The size correction (after Kumagai and Oba) uses a static permittivity of 7.4 to 9.1 by axis.", "An electron that might trap itself beside it wasn't sought. Only the nearest neighbours are listed, so longer bonds may be left out.", "The remaining notes are on the crystal's structure and ground state.", "The gap in r²SCAN+rVV10 is typically 20 to 30% too narrow, by our tests.", "With spin–orbit coupling a gap in r²SCAN+rVV10 is usually too narrow, so it needn't be nearer the real one than the gap without."], "caution": "Some of these results are doubtful; see the notes after them.", "structure": {"cell": {"a": 7.079, "c": 10.117}, "sites": [["Ga", "8b", 0, 0.2222, 0], ["Te", "4a", 0, 0, 0.5883], ["S", "8b", 0, 0.2579, 0.2248]], "relaxed_in": "r²SCAN+rVV10", "starting_structure": "a calculated one from the Materials Project"}, "values": {"host_band_gap_eV": 3.02, "stable_charges": [0, -2], "transition_levels": [{"charges": "0/-2", "above_valence_band_eV": 2.76, "below_conduction_band_eV": 0.25}]}, "ground_state": {"method": "r²SCAN+rVV10", "program": "our DFT code", "energy_above_hull_meV_per_atom": 0, "magnetic_order": "none"}, "notes_on_the_results": {"notes": ["VASP then ran HSE06 on four of the defect's structures and on the perfect cell, with the atoms held. Those are the states that were stable in r²SCAN or might become so, and the hybrid hasn't tested any other charge. The valence-band top is the perfect cell's highest level, moved by r²SCAN's step from its k-point to the true top, and the gap of 3.0 eV is HSE06's by our DFT code. These values leave out spin–orbit coupling, which narrows the ground state's gap by 0.12 eV.", "As the Fermi level rises through the gap, the defect's charge goes from 0 to −2. (0/−2) lies 2.76 eV above the valence-band top and 0.25 eV below the conduction-band bottom. It takes more than one electron at once (negative U), and there the charge −1 lies 0.37 eV higher. No positive state was found to be stable in the gap (though the crossing (+1/0) lies only 0.01 eV inside the valence band).", "Counting from the valence-band top, the study from r²SCAN+rVV10's energies, in the same gap, has (0/−2) at 2.69 eV.", "At a charge of 0, it has 3 Ga at 2.57 to 2.62 Å, where S had 3 Ga at 2.29 to 2.34 Å, and lies 0.4 Å off the site. At a charge of −2, it has 3 Ga at 2.58 to 2.81 Å, where S had 3 Ga at 2.29 to 2.34 Å, and lies 0.4 Å off the site, and one Te atom has moved 0.7 Å away from the defect's site.", "That near the conduction-band bottom, and at so high a charge, (0/−2) may not lie in the gap at all, given the error of the correction for the cell's size.", "HSE06 often makes so wide a gap too narrow, by a few tenths of an eV or, in the widest, by over 2 eV, so levels may lie further from one edge or both than is given, and one just inside the true gap may be missed."]}, "run_times": {"this_property": ["Our DFT code, r²SCAN single point, 2 runs (10 atoms): 7 s (75 k-points) and 13 s (144 k-points) on 4 vCPUs.", "Our DFT code, r²SCAN single point with band energies, 3 runs (10 atoms, 75 k-points): from 12 s (bands at 4 k-points) to 16 s (bands at 43 k-points) on 4 vCPUs, summing to 42 s.", "Our DFT code, HSE06 single point with band energies (10 atoms, 75 k-points, bands at 2 k-points): 81 s on 16 vCPUs (AMD EPYC).", "Our DFT code, r²SCAN DFPT Γ-point phonons, permittivity and Born charges with their ground state (10 atoms, 75 k-points, further k-points of its own for the field's response): 33 s on 16 vCPUs (AMD EPYC).", "pydefect, finite-size charge corrections, 20 runs: 2 to 3 s each on 4 vCPUs, summing to 51 s.", "Its runs, timed or not, include those on the perfect crystal, and the semilocal search for the defect's structures."]}}